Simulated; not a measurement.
{"film": "amorphous Al–Sn–Zn oxide (Al:Sn:Zn = 1:2:4)", "defect": "an oxygen vacancy", "series": "Oxygen vacancies in amorphous Al–Sn–Zn oxide (Al:Sn:Zn = 1:2:4), from site to site", "method": "Plane-wave PAW DFT in our DFT code, at the one k-point (¼, ¼, ¼) and at the film's own fixed lattice. r²SCAN found the structures, with the middle of a smooth cutoff at 330 eV in the searches and then at 540 eV. HSE06, DD-PBE0 and HISS are single points at those structures, at 510 eV. DD-PBE0 has 1/ε∞ = 0.287 of exact exchange, by the film's calculated ε∞, and HISS is a double range-separated hybrid. An even number of electrons was relaxed without spin, and then tested for a lower magnetic state in r²SCAN, but in the hybrids only at saddles with a narrow gap. \"HSE06, relaxed\" is no single point, but has each structure converged again in HSE06. At each charge DFT relaxed starting structures about the site, and for a full shell that stayed there a learned potential proposed more. The lowest form at the site was taken, which needn't be the lowest in the cell. Where hops were searched, it then settled, step by step, into any lower minimum that it reaches with its electrons kept, either over less than 0.2 eV or, if that minimum is no hop away, by a way no higher than its lowest hop. Values are for the settled form unless they say otherwise. A vacancy lies at that O site of the perfect film which is left over when all O are matched to those by the least movement, so it can move while trapped electrons stay on some of the same metals. An ionised one often settles at another site, and its main level then includes that move. Annealing, which wasn't done, would let an ionised one find lower sites and the glass close up further about it, and so raise its levels. Where no other start held two electrons, some moved metals or an O by 1 to 3 Å to make room for them, and how fast such a form arises is unknown. A formation energy has the Fermi level at the conduction edge, counts O from ½O₂ and H from ½H₂ at rest, and has Kumagai and Oba's correction for a charge's images. A level (q/q′) is the Fermi level at which those charges tie. Levels are counted from the same method's conduction edge in the perfect cell, with its atoms at rest, so a negative one is in the gap and a positive one in the band. That edge is at Γ, from a 2×2×2 mesh. Electrons that spread over more than a quarter of the atoms are the band's, and give no value. Atoms' shares and charges, lengths and harmonic wavenumbers are r²SCAN's. A free energy adds the ideal gas and three modes for each atom that comes or goes, and no other change in the film's vibrations or edges. To see whether the glass itself had relaxed, each full shell's form was undone, with any missing O put back in the best of up to 25 holes. A form one hop away wasn't, and may include such a gain. It's the end of one of the lowest few hops, and others may end lower. A metal counts as bonded to O and to H within 2.35 and 2.2 Å for Al, 2.6 and 2.35 Å for Sn and 2.5 and 2.25 Å for Zn. A bond to O is broken or made if it passes that by 0.15 Å on both sides. Coordinates are in Å from the O, the vacant site, the H or the middle of two H.", "film's_making": "The film is modelled by 6 cubic and periodic cells of 165 atoms, with no surface and no hydrogen of their own. They're fully oxidised (Al at +3, Sn at +4, Zn at +2), so no cation dopes them, and they have no carriers. A learned potential cooled each from a melt, at 30 K/ps from 1,900 to 700 K, at no pressure. Its cations began mixed at random, and cells so small can't show whether they would separate. r²SCAN relaxed the cells to zero pressure, though a cube keeps a shear stress, mostly of 1 to 2 GPa, and aged them: it put a vacancy (neutral, and +2) or a proton at each O, or a hydride beside each metal atom, relaxed, undid that and relaxed again, and kept forms that were over 0.04 eV lower with no O–O or metal–metal bond. A wider search can still find lower ones. A sputtered or ALD film isn't made so, and its structure may differ.", "known_errors": "A random sample of defects was repeated, across some tens of amorphous oxides of In or Sn with various other cations. At the same structures, 34 r²SCAN levels differed in VASP by 0.03 eV, and 70 formation energies by 0.05 (root mean squares; 2 and 4% of the gap). From each method's conduction edge, 136 levels lay on average 0.53 eV higher in r²SCAN than in the RPA with G₀W₀'s edge, and 0.38 higher in HSE06 (20 and 14% of G₀W₀'s gap). DD-PBE0's and HISS's differed from the RPA's by 2 and 4% of it (root mean squares), though their gaps are 19 and 23% wider. None of those was a one-electron level, or that of a hydroxyl's own search. The following tests are of the same methods in amorphous In–Ga–Zn oxides, and not in this film. At 34 sites r²SCAN's search was repeated with twice the effort and another seed. Of their 60 forms, 49 kept their energy within 0.05 eV. Seven came out lower, by up to 0.4 eV (about 30% of r²SCAN's gap), and four higher, by up to 0.75. Forms in five compositions were relaxed again in cells eight times as large, in r²SCAN at the lower cutoff and with no new search. Some bare vacancies then gave their electrons to the band, and fell by 0.4 to 1.5 eV (30% of r²SCAN's gap or more), so the small cell can hold forms that a film wouldn't. They were all three neutral ones whose filled level lay within 0.3 eV of the conduction edge, three of 13 from there to 0.7, and seven of nine at +1 within 0.6, but none of 13 deeper forms. With electrons kept at the defect, 39 levels moved by 0.05 eV (root mean square; 4% of that gap), and 81 formation energies by 0.06, but 20 others, in which more than five atoms move over 0.5 Å, by 0.18 (15%). Where the ionised vacancy barely stays at its site, how far it settles depends on the search. ", "lab_check": "Nothing that this method gives for defects in this film has been checked against measurements. Against six measured amorphous oxides with Sn or Mg, HSE06's gaps were on average 31% too narrow, and HISS's and DD-PBE0's 12 and 15% off (root mean squares). What follows is of the same method in oxides of In, Ga and Zn alone. We found no measured thermodynamic level or formation energy of this defect in an amorphous film, so those and their trends with composition are unchecked. In crystalline ZnO, each method makes the vacancy deep, with no stable +1 charge, as is observed. Its filled level's depth there was 32% (1.0 eV) less than its absorption peak's energy in HSE06, which misses our bar of 0.8 eV, and 9 to 11% less in DD-PBE0 and HISS. With no bar set, 53 neutral vacancies' filled levels in amorphous InGaZnO₄ were compared with the mean optical depths of states in two sorts of transistor, which were put down to vacancies only by comparison with DFT. On average HSE06's were 17 and 31% too shallow, DD-PBE0's 36 and 13% too deep, and HISS's within 15%. HSE06's gap of amorphous InGaZnO₄ is 21% under measured ones, and DD-PBE0's and HISS's are 8 to 9% over.", "cell": {"atoms": "Al10 Sn20 Zn40 O95", "side_Å": 12.66, "film's_density_g/cm³": 5.56}, "site": "cell 5, site 86 (SnZn3), an O that was chosen at random, apart from its cell's others", "that_O_in_the_perfect_film": {"its_metals_(and_how_many_O_each_has)": "Zn at 1.95 Å (5 O), Sn at 2.05 Å (5 O), Zn at 2.05 Å (4 O), Zn at 2.11 Å (4 O)", "Bader_charge_e": -1.29, "electron's_potential_energy_over_the_mean_at_O_eV": -0.89, "atoms_within_3.5_Å_xyz": "O 0.00 0.00 0.00; Zn -0.85 -1.47 0.98; Sn 1.79 -0.60 -0.79; Zn 0.19 1.86 0.85; Zn -1.78 0.39 -1.08; O 0.51 2.78 -0.82; O -2.95 -0.37 0.31; O 0.72 -1.65 2.49; O -0.91 -2.90 -0.41; O 1.15 -2.11 -1.94; O 3.07 0.62 0.09; O -1.51 2.25 1.68; O -1.59 -0.61 -2.72; O 2.02 0.32 -2.58; O 2.46 -2.18 0.43; Zn -0.82 -2.35 -2.33; O 1.72 2.04 2.14"}, "cell's_gap_eV": {"r²SCAN": 1.45, "HSE06": 2.59, "DD-PBE0": 3.66, "HISS": 3.51, "HSE06, relaxed": 2.63}, "calculated_static_permittivity_in_the_correction": 12.4, "charges": [{"charge": "+2", "starting_structures": "30, of which 6 went to another place or bonding", "film's_change": {"furthest_move": "Zn by 1.66 Å", "move_over_0.5_Å": "4 Zn, 1 Sn and 2 O", "bonds_broken": "5 Zn–O", "bonds_made": "1 Al–O, 2 Sn–O and 5 Zn–O"}, "atoms_within_3.5_Å_xyz": "Zn 0.27 2.12 0.97; Zn -2.22 0.48 -1.34; Zn -1.79 -1.88 0.56; O 0.47 2.67 -0.81; O 1.10 -2.06 -1.63; Sn 2.57 -0.97 -0.93; O -2.97 -0.30 0.25; O 0.83 -1.55 2.44; O 3.13 0.59 0.13; O -1.48 2.27 1.68; O -1.66 -0.61 -2.74; O 2.17 0.19 -2.59; O 1.78 2.05 2.15; O -1.26 -3.15 -0.73", "formation_energy_eV": {"r²SCAN": 5.25, "HSE06": 5.53, "DD-PBE0": 6.51, "HISS": 6.71, "HSE06, relaxed": 5.61}, "of_which_the_images'_correction_in_r²SCAN_eV": 0.29, "a_lower_form_one_hop_away": {"hop": "the vacancy moves", "barrier_in_r²SCAN_eV": 0.51, "formation_energy_eV": {"r²SCAN": 3.53, "HSE06": 3.82, "DD-PBE0": 4.8, "HISS": 5.01, "HSE06, relaxed": 3.9}}}, {"charge": "+1", "starting_structures": "5, of which 2 trapped their charge elsewhere in the film and 1 gave electrons to the conduction band", "trapped_electrons": {"of_the_highest_filled_level": "Zn with 4 O has 25% (and gains 0.35 e), Zn with 3 O has 13% (and gains 0.16 e), Zn with 3 O has 10% (and gains 0.14 e)", "closest_of_those_metals": "Zn–Zn at 2.92 Å, against 2.92 in the perfect film"}, "film's_change": {"furthest_move": "Sn by 0.82 Å", "move_over_0.5_Å": "1 Sn and 1 Zn", "bonds_broken": "1 Zn–O", "bonds_made": "2 Sn–O and 2 Zn–O"}, "trapped_electrons'_Kohn–Sham_level_eV": {"r²SCAN": -0.94, "HSE06": -1.47, "DD-PBE0": -2.41, "HISS": -1.98, "HSE06, relaxed": -1.44}, "formation_energy_eV": {"r²SCAN": 5.26, "HSE06": 5.31, "DD-PBE0": 5.82, "HISS": 6.06, "HSE06, relaxed": 5.35}, "of_which_the_images'_correction_in_r²SCAN_eV": 0.09}, {"charge": "0", "starting_structures": "32", "trapped_electrons": {"in_a_bond_or_lone_pair_whose_level_is_mixed_with_r²SCAN's_highest_valence_state,_or_lies_under_it": "Sn with 4 O (and gains 0.93 e), Zn with 3 O (and gains 0.22 e)", "closest_of_those_metals": "Sn–Zn at 2.81 Å, against 3.29 in the perfect film"}, "film's_change": {"furthest_move": "Sn by 0.41 Å"}, "atoms_within_3.5_Å_xyz": "Sn 1.45 -0.45 -0.61; Zn -0.65 -1.46 0.95; Zn 0.20 1.99 0.91; Zn -2.15 0.43 -1.22; O 0.49 2.74 -0.81; O -2.98 -0.35 0.30; O 1.17 -2.08 -1.87; O -0.89 -2.89 -0.39; O 0.75 -1.62 2.50; O 3.06 0.58 0.11; O 1.96 0.35 -2.47; O -1.51 2.23 1.70; O -1.59 -0.61 -2.70; O 2.51 -2.18 0.46; Zn -0.77 -2.35 -2.30; O 1.72 2.04 2.16", "trapped_electrons'_Kohn–Sham_level_eV": {"HSE06": -2.54, "DD-PBE0": -3.53, "HISS": -3.22, "HSE06, relaxed": -2.55}, "formation_energy_eV": {"r²SCAN": 3.94, "HSE06": 3.71, "DD-PBE0": 3.78, "HISS": 4.1, "HSE06, relaxed": 3.72}, "a_lower_form_one_hop_away": {"hop": "the vacancy moves", "barrier_in_r²SCAN_eV": 1.21, "formation_energy_eV": {"r²SCAN": 2.64, "HSE06": 2.47, "DD-PBE0": 2.57, "HISS": 2.96, "HSE06, relaxed": 2.47}}}], "level_(+2/0)_from_the_conduction_edge_eV": {"r²SCAN": -0.65, "HSE06": -0.91, "DD-PBE0": -1.36, "HISS": -1.31, "HSE06, relaxed": -0.95}, "that_level_with_the_lower_forms_one_hop_away_eV": {"r²SCAN": -0.44, "HSE06": -0.68, "DD-PBE0": -1.11, "HISS": -1.02, "HSE06, relaxed": -0.71}, "stable_charge_at_the_conduction_edge,_before_any_hop": {"r²SCAN": "0", "HSE06": "0", "DD-PBE0": "0", "HISS": "0", "HSE06, relaxed": "0"}, "those_methods_agree_on_it": true, "levels_with_every_charge_at_the_chosen_site_eV": {"(+2/+1)": {"r²SCAN": 0.01, "HSE06": -0.22, "DD-PBE0": -0.69, "HISS": -0.65, "HSE06, relaxed": -0.27}, "(+1/0)": {"r²SCAN": -1.31, "HSE06": -1.6, "DD-PBE0": -2.04, "HISS": -1.96, "HSE06, relaxed": -1.63}}, "correlation_energy_U_there,_the_second_electron's_level_less_the_first's_eV": {"r²SCAN": -1.32, "HSE06": -1.38, "DD-PBE0": -1.35, "HISS": -1.3, "HSE06, relaxed": -1.37}, "notes": ["At charge +2, the film doesn't go back once the defect is undone, but in r²SCAN stays 0.06 eV over where it began."], "note_on_the_runs": "A run of rough relaxations has up to four, with the time of all and the steps of the longest.", "run_times": ["rough r²SCAN relaxations of a search, in our DFT code, 38 runs (164 to 165 atoms): 63 to 1,944 s each on 4 vCPUs (AMD EPYC, Intel Xeon).", "relaxations with a learned potential, and not DFT, 2 runs (164 atoms): 4 to 6 s each on one shared H100.", "r²SCAN relaxation and single point, in our DFT code, 5 runs (164 to 165 atoms): 123 to 421 s each on 8 vCPUs (AMD EPYC, Intel Xeon).", "single points in HSE06, DD-PBE0, HISS, with the search for lower states, in our DFT code, 4 runs (164 to 165 atoms): 39 to 96 s each on one H100.", "HSE06 relaxation and single point, in our DFT code, 4 runs (164 to 165 atoms): 20 to 51 s each on one H100.", "the molecule O₂ in each method, in our DFT code (2 atoms): 88 s on one H200.", "r²SCAN force constants by finite differences, in our DFT code (165 atoms): 156 s on 8 vCPUs (AMD EPYC).", "single points in r²SCAN, HSE06, DD-PBE0, HISS, with the search for lower states, in our DFT code (165 atoms): 123 s on one H100.", "single points in HSE06, with the search for lower states, in our DFT code (165 atoms): 40 s on one H100."]}